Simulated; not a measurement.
{"formula": "Sr2SnSb2", "space_group": "P4/mbm", "property": "electric field gradients and quadrupole couplings", "method": {"name": "r²SCAN+rVV10", "program": "dft", "known_error": "In our tests on 74 crystals, 83 quadrupole couplings of various elements lay typically 10% from the measured ones, and within 25% four times in five, though small ones can be far off."}, "notes": ["The gradients are for atoms at rest. Vzz is the tensor's principal value of largest size. A coupling is the size of eQVzz/h, for the isotope's tabulated quadrupole moment Q (Stone, IAEA, INDC(NDS)-0833, 2021).", "Spin–orbit coupling is left out, which can move the gradients at and beside Sn and Sb. In our tests it moved some heavy elements' by next to nothing, and Bi's in Bi₂Se₃ by over half."], "caution": "Some of these results are doubtful; see the notes after them.", "structure": {"cell": {"a": 8.274, "c": 4.717}, "sites": [["Sr", "4g", 0.1753, 0.6753, 0], ["Sn", "2b", 0, 0, 0.5], ["Sb", "4h", 0.3724, 0.8724, 0.5]], "relaxed_in": "r²SCAN+rVV10", "starting_structure": "a calculated one from the Alexandria database"}, "values": {"sites": {"Sr": {"Vzz_1e21_V_per_m2": 2.7, "asymmetry": 0.18, "isotope": "87Sr", "quadrupole_coupling_size_MHz": 19.9, "highest_NQR_line_MHz": 3.31}, "Sn": {"Vzz_1e21_V_per_m2": -23.2, "asymmetry": 0.0}, "Sb": {"Vzz_1e21_V_per_m2": -30.5, "asymmetry": 0.64, "Vzz_axis": "along c", "isotope": "121Sb", "quadrupole_coupling_size_MHz": 400, "highest_NQR_line_MHz": 112}}}, "ground_state": {"method": "r²SCAN+rVV10", "program": "dft", "energy_above_hull_meV_per_atom": 110, "magnetic_order": "none"}, "notes_on_the_results": {"notes": ["By Löwdin's projections, Sb's p orbital along the axis of Vzz holds 1.40 electrons, and the two across it 1.08 each on average. These counts move charge from anions to cations, so they compare only between sites with like neighbours, and to about 0.03 electron. In our tests such counts followed large changes of a gradient, but not always those of about 10%.", "At Sr and Sn, a coarser mesh of k-points may change the gradient by up to a quarter, or by 0.04 × 10²¹ V/m² where it is small."]}, "run_times": {"this_property": ["r²SCAN+rVV10 single point with electric field gradients, 2 runs (10 atoms): 13 s (576 k-points) and 23 s (1,176 k-points) on 16 vCPUs (AMD EPYC).", "r²SCAN+rVV10 single point (10 atoms, 252 k-points): 33 s on 4 vCPUs (AMD EPYC).", "Together these used 12 vCPU-minutes."]}}